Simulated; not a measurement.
{"formula": "Li3Nb6O11", "space_group": "P-3m1", "property": "relaxed structure and formation energy", "method": {"name": "r²SCAN", "program": "dft", "known_error": "On oxides and halides in our tests, it missed measured formation enthalpies by 0.07 eV per atom and volumes by 1% on average. Its competing phases and elements may have used any of our builds. Put on one zero, their energies agreed within 0.13 meV per atom in nine of ten, but about one magnetic run in fifty ended in another state."}, "notes": ["A learned potential took the relaxation's first steps, and DFT finished it. No distortion of lower symmetry was looked for, except any that an order of spins or orbitals brings, so the crystal may be unstable against one.", "The hull is built from a list of measured and predicted phases of these elements, in the same method. Most of those were relaxed by a learned potential and then loosely by DFT, which in a few left the potential's cell as it was.", "In our tests the cohesive energies of 22 transition metals missed by 0.4 eV per atom on average, and a compound carries its elements' errors in proportion.", "A label such as Li1 counts that element's sites, in the structure's order.", "The formation energy is relative to bcc Li, bcc Nb and O₂ molecules.", "Our list of phases has no other structure of this formula, so none was compared.", "The relaxed crystal is itself among the listed phases, one from the Materials Project.", "Without a U, r²SCAN can turn an insulating oxide or halide with moments into a metal.", "r²SCAN can give a metal moments that are too large, or that the real one lacks, and can choose the wrong order."], "caution": "Some of these results are doubtful; see the notes after them.", "structure": {"cell": {"a": 6.065, "c": 7.31}, "sites": [["Li", "1a", 0, 0, 0], ["Li", "2d", "1/3", "2/3", 0.0823], ["Nb", "6i", 0.1578, 0.8422, 0.6622], ["O", "2d", "1/3", "2/3", 0.8073], ["O", "3f", 0.5, 0, 0.5], ["O", "6i", 0.1554, 0.8446, 0.1836]], "relaxed_in": "r²SCAN", "before_relaxation": {"source": "a calculated one from the Materials Project", "space_group": "P-3m1", "cell": {"a": 6.058, "c": 7.562}, "sites": [["Li", "1a", 0, 0, 0], ["Li", "2d", "1/3", "2/3", 0.0784], ["Nb", "6i", 0.1591, 0.8409, 0.6641], ["O", "2d", "1/3", "2/3", 0.8164], ["O", "3f", 0.5, 0, 0.5], ["O", "6i", 0.1593, 0.8407, 0.1851]]}}, "values": {"formation_energy_eV_per_atom": -2.509, "energy_above_hull_meV_per_atom": 121, "cohesive_energy_eV_per_atom": 6.24, "band_gap_eV": 0.0, "states_at_fermi_level_per_eV_per_atom": 0.04, "unenhanced_sommerfeld_coefficient_mJ_per_K2_per_mol_of_atoms": 0.09, "density_g_per_cm3": 5.38, "volume_Å3_per_atom": 11.64, "magnetic_order": "ferromagnetic", "kind_of_order_is_decided_in_this_method": false, "net_moment_μB_per_formula_unit": 3.0, "dimensions_of_bonding": 3, "is_polar": false, "nearest_neighbours_Å": {"Nb–O": 1.99, "Li–O": 2.01}, "neighbours": {"Li1": "6 O at 2.11 Å [LiO₆ octahedron, angles 84 to 96°]", "Li2": "4 O at 2.01 Å [LiO₄ tetrahedron]", "Nb": "5 O (2 at 1.99, 1 at 2.13 and 2 at 2.15 Å) and 4 Nb (2 at 2.87 and 2 at 2.89 Å) [NbO₅ square pyramid]", "O1": "1 Li at 2.01 Å and 3 Nb at 2.13 Å", "O2": "4 Nb at 2.15 Å", "O3": "2 Nb at 1.99 Å and 2 Li at 2.01 and 2.11 Å"}, "shortest_distances_of_other_pairs_Å": {"Li–Nb": 2.97, "Li–Li": 3.55}, "lowest_mixture_of_other_formulas": [{"formula": "LiNbO2", "space_group": "P6_3/mmc", "share_of_atoms": 0.6, "formation_energy_eV_per_atom": -2.607, "structure_is_from": "the Materials Project"}, {"formula": "Nb2O3", "space_group": "R-3", "share_of_atoms": 0.25, "formation_energy_eV_per_atom": -2.586, "structure_is_by_analogy": true}, {"formula": "NbO2", "space_group": "I4_1/a", "share_of_atoms": 0.15, "formation_energy_eV_per_atom": -2.793, "structure_is_from": "the Materials Project"}], "energy_above_that_mixture_meV_per_atom": 121}, "notes_on_the_results": {"notes": ["The states at the Fermi level are averaged over about 0.1 eV. Its bands overlap so little that this average may be what gives it most of them, so they and the Sommerfeld coefficient are only rough.", "Through its 6 O, Li1 shares edges with 6 Nb, and corners with 6 Li (Li–O–Li 119°). Through its 4 O, Li2 shares corners with 3 Li (Li–O–Li 119°) and 9 Nb. Through its 5 O, Nb shares edges with 1 Li and 2 Nb, and corners with 3 Li and 6 Nb (Nb–O–Nb 84 to 180°).", "The magnetic order is undecided, since the lowest states are too close to rank with confidence.", "Any gap is under 0.05 eV, as the valence and conduction bands touch or nearly do. They are at most 0.01 eV apart."]}, "run_times": {"relaxation_and_ground_state": ["The learned potential PET-MAD, first guess at the structure, which DFT may not use (20 atoms): 12 s on 4 vCPUs (Intel Xeon).", "r²SCAN single point, 19 runs: from 5 s (20 atoms, 100 k-points, light settings) to 2.2 min (40 atoms, 72 k-points, spin-polarised, light settings) on 4 vCPUs, summing to 11 min.", "r²SCAN single point, 2 runs (40 atoms, spin-polarised): 14 s (72 k-points, light settings) and 15 s (243 k-points) on 16 vCPUs (AMD EPYC).", "r²SCAN relaxation, 2 runs (20 atoms, 8 steps): 24 s (144 k-points) and 28 s (100 k-points, spin-polarised) on 4 vCPUs (Intel Xeon 6975P-C).", "r²SCAN single point with band energies (20 atoms, 486 k-points, bands at 119 k-points, spin-polarised): 4 s on one H100 GPU.", "r²SCAN single point with band energies (20 atoms, 486 k-points, bands at 396 k-points, spin-polarised): 30 s on 16 vCPUs (AMD EPYC).", "r²SCAN single point with band energies, 2 runs (20 atoms, 486 k-points, spin-polarised): 39 s (bands at 8 k-points) and 51 s (bands at 3 k-points) on 4 vCPUs.", "Together these used 71 vCPU-minutes and 4 s of an H100."]}}